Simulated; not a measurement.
{"formula": "Rb4LaCe3S8", "space_group": "R-3m", "property": "electric field gradients and quadrupole couplings", "method": {"name": "r²SCAN+rVV10", "program": "dft", "known_error": "In our tests on 74 crystals, none a known magnet or with a U, 83 quadrupole couplings lay typically 10% from the measured ones, but small ones can be far off, and in four salts with nearly degenerate d orbitals Fe's Mössbauer splittings were mostly 1.6 to 3 times too large."}, "notes": ["The gradients are for atoms at rest. Vzz is the tensor's principal value of largest size. A coupling is the size of eQVzz/h, for the isotope's tabulated quadrupole moment Q (Stone, IAEA, INDC(NDS)-0833, 2021). A site's number counts its element's sites in the structure's order.", "Spin–orbit coupling is left out, which can move the gradients at and beside Ce. In our tests it moved some heavy elements' by next to nothing, and Bi's in Bi₂Se₃ by over half.", "The gradients are those of the magnetic state, whose order, uneven filling of the orbitals or slight distortion can give a site a gradient or an asymmetry that the structure's symmetry forbids. Where it makes a site's atoms differ, the largest is given. An NQR line leaves out the hyperfine field of that order, which would split it.", "The remaining notes are on the crystal's structure and ground state.", "r²SCAN leaves the 4f electron of trivalent Ce at the Fermi level, which can make an insulator a metal. A partly filled 4f shell has several states in r²SCAN, and a calculation can end in one that is up to 0.1 eV per atom above the lowest.", "r²SCAN+rVV10 can choose the wrong magnetic order, or give one to a crystal that really has none."], "caution": "Some of these results are doubtful; see the notes after them.", "structure": {"cell": {"a": 8.512, "c": 22.786}, "sites": [["Rb", "3a", 0, 0, 0], ["Rb", "9e", 0.5, 0, 0], ["La", "3b", 0, 0, 0.5], ["Ce", "9d", 0.5, 0, 0.5], ["S", "6c", 0, 0, 0.233], ["S", "18h", 0.1654, 0.8346, 0.1]], "relaxed_in": "r²SCAN+rVV10", "starting_structure": "a calculated one from the Alexandria database"}, "values": {"sites": {"Rb1": {"Vzz_1e21_V_per_m2": -5.12, "asymmetry": 0.0, "isotope": "87Rb", "quadrupole_coupling_size_MHz": 16.5, "highest_NQR_line_MHz": 8.27}, "Rb2": {"Vzz_1e21_V_per_m2": -4.86, "asymmetry": 0.05, "isotope": "87Rb", "quadrupole_coupling_size_MHz": 15.7, "highest_NQR_line_MHz": 7.85}, "La": {"Vzz_1e21_V_per_m2": 6.53, "asymmetry": 0.0, "Vzz_axis": "along c", "isotope": "139La", "quadrupole_coupling_size_MHz": 32.5, "highest_NQR_line_MHz": 6.97}, "Ce": {"Vzz_1e21_V_per_m2": null}, "S1": {"Vzz_1e21_V_per_m2": 0.197, "asymmetry": 0.0, "isotope": "33S", "quadrupole_coupling_size_MHz": 0.331, "highest_NQR_line_MHz": 0.166}, "S2": {"Vzz_1e21_V_per_m2": -0.39, "asymmetry": 0.98, "isotope": "33S", "quadrupole_coupling_size_MHz": 0.653, "highest_NQR_line_MHz": 0.375}}}, "ground_state": {"method": "r²SCAN+rVV10", "program": "dft", "energy_above_hull_meV_per_atom": 0, "magnetic_order": "ferromagnetic", "kind_of_order_is_decided_in_this_method": false}, "notes_on_the_results": {"notes": ["In 10²¹ V/m², Vzz comes out as +5.11 (asymmetry 0.03) at Ce. That isn't given as a value, since the f shell may be partly filled, and this calculation can't be relied on for which of its orbitals are filled.", "Where the asymmetry is near 1, Vzz's sign and axis say little.", "The remaining notes are on the crystal's structure and ground state.", "The magnetic order is undecided, since the lowest states are too close to rank with confidence.", "Beside the open 4f shell of trivalent Ce, the gap in r²SCAN+rVV10 usually opens at the 4f levels, and one of this size was typically a third of HSE06's in our tests."]}, "run_times": {"this_property": ["r²SCAN+rVV10 single point with electric field gradients (16 atoms, 108 k-points, spin-polarised): 2.2 min on 16 vCPUs (Intel Xeon)."]}}